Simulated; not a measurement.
{"formula": "AgBO2", "space_group": "Cc", "property": "point defect", "of": {"defect": "Ag vacancy"}, "method": {"name": "r²SCAN supercell at one k-point, searched from several starting structures in PBEsol, corrected for its size, and set against HSE06's band edges", "program": "VASP 6.6.1, with our DFT code for the band edges and the permittivity, and pydefect 0.10.1 for the correction", "known_error": "This sort of defect wasn't checked systematically, but donors' levels deeper than 0.1 eV were 0.4 eV from measured ones on average, and anion vacancies' 0.6 eV; formation energies were 0.5 eV off for Schottky and Frenkel pairs, nearly all in halides, and a like calculation of neutral oxygen vacancies was 0.8 eV off."}, "notes": ["Charges from +1 to −1 were calculated, in a supercell of 72 atoms whose images lie 10.4 Å apart. There, at one mean-value k-point, away from Γ, VASP relaxed nine defect structures with PBEsol, and then, with r²SCAN, the best at each charge that the defect held. A relaxation stops, often at its first step in the second functional, once it is predicted to gain under 4 meV more in the first or 8 meV in the second, and that gain is counted. One that runs out of steps may have up to 50 meV left. The size correction (after Kumagai and Oba) uses a static permittivity of 4.4 to 7.5 by axis.", "The remaining notes are on the crystal's structure and ground state.", "r²SCAN puts Cu's and Ag's filled d levels too high, so such a compound's gap is typically 0.8 to 1.5 eV too narrow, and can close."], "caution": "Some of these results are doubtful; see the notes after them.", "structure": {"cell": {"a": 4.263, "b": 12.31, "c": 4.413, "beta": 99.51}, "sites": [["Ag", "4a", 0, 0.2405, 0], ["B", "4a", 0.1445, 0.0493, 0.6115], ["O", "4a", 0.0832, 0.0366, 0.2938], ["O", "4a", 0.2612, 0.1445, 0.7315]], "relaxed_in": "r²SCAN", "starting_structure": "a calculated one from the Open Quantum Materials Database"}, "values": {"host_band_gap_eV": 2.77, "stable_charges": [0, -1], "further_charges_may_be_stable": true, "transition_levels": [{"charges": "0/-1", "above_valence_band_eV": null, "below_conduction_band_eV": null}], "formation_energy_with_fermi_level_at_valence_band_top_eV": {"0": null, "-1": 1.44}, "formation_energy_with_fermi_level_in_mid_gap_eV": 0.05, "growth_for_these_energies": {"chemical_potentials_from_elements_at_0_K_eV": {"Ag": -0.06}, "in_equilibrium_with": ["the phases into which the crystal would decompose, in its place", "solid Ag₃B₅O₉ from the Materials Project", "solid Ag₃BO₃ from the Materials Project", "solid Ag₃O from the Materials Project"]}}, "ground_state": {"method": "r²SCAN", "program": "our DFT code", "energy_above_hull_meV_per_atom": 63, "magnetic_order": "none"}, "notes_on_the_results": {"notes": ["Aligned by the mean electrostatic potential, HSE06's valence-band top lies 0.68 eV below r²SCAN's, and its conduction-band bottom 0.42 eV above r²SCAN's, whose gap is 1.68 eV with the supercell's settings. Unless it is said below, a deep level stays put while those edges move, so its depth changes by that edge's shift.", "The level (0/−1) isn't settled: at a charge of 0, no state was found that holds its hole, but with a calculated band mass of 1.1 free-electron masses that would be bound too tightly for a hydrogen-like model. It isn't known whether the defect can turn positive.", "At a charge of −1, its 2 nearest O (at first 2.11 Å away) move about 0.05 Å outwards.", "By these energies the crystal can't form from O₂ at 1000 K and 1 bar (−1.10 eV for O), so, of the growths that its competing phases allow, the one that needs the least of that gas is taken, whether or not it is the best. These energies put the crystal 63 meV per atom above its competing phases of other formulas, so it is taken as level with them, which narrows the chemical potentials' range or fixes them.", "These further numbers aren't settled. By r²SCAN's own states, at +1, 0 and −1, (0/−1) lies 4.75 eV inside the valence band. A level so far inside a band says little of the defect, since one of its two states is then far from the lowest at its charge.", "These numbers aren't settled, and are only for information. With the Fermi level at the valence-band top, the formation energy came out at 1.19 eV or less at a charge of 0. A bound isn't a run's energy, but that of the next charge with a weakly bound carrier added.", "With the Fermi level at the valence-band top, the formation energy is 5.87 eV at a charge of +1. By these runs that charge is never stable, and in a larger cell the defect may not keep it.", "With the Fermi level less than 1.34 eV below the conduction-band bottom its energy is below zero, so it would form until it had pushed the Fermi level back. No growth is in equilibrium with so unstable a crystal. Its own atoms' chemical potentials are on average 0.06 eV higher than those that are used, and one element's may be many times that, which would shift the formation energies, but not the levels.", "HSE06 often makes so wide a gap too narrow, by a few tenths of an eV or, in the widest, by over 2 eV, so levels may lie further from one edge or both than is given, and one just inside the true gap may be missed. The edges' error also passes into the formation energies of charged states, and of those with a shallow or localised carrier.", "The remaining notes are on the crystal's structure and ground state.", "Another structure of this formula, one from the Materials Project in space group Pbcn, lies 63 meV per atom below the crystal."]}, "run_times": {"this_property": ["Our DFT code, r²SCAN single point (8 atoms, 80 k-points): 17 s on 4 vCPUs (AMD EPYC 7R43).", "Our DFT code, HSE06 single point (8 atoms, 80 k-points): 35 s on 16 vCPUs (AMD EPYC).", "Our DFT code, r²SCAN single point with band energies (8 atoms, 240 k-points, bands at 4 k-points): 17 s on 4 vCPUs (AMD EPYC).", "Our DFT code, r²SCAN DFPT Γ-point phonons, permittivity and Born charges with their ground state (8 atoms, 135 k-points, further k-points of its own for the field's response): 34 s on 16 vCPUs (AMD EPYC).", "pydefect, finite-size charge corrections, 8 runs: 2 to 3 s each on 4 vCPUs, summing to 17 s.", "Its runs, timed or not, include those on the perfect crystal, and any on an element, but not those behind its hull of competing phases."]}}